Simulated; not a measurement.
{"title": "HF breaking the Si–O back bond of (*O)₃Si(OH), with a second HF as the proton's relay, on amorphous SiO₂ with 4.1 OH per nm², at site 3", "sort": "cleavage of a back bond", "process": "chemical etching, by neutral molecules or atoms in a vacuum, with no ions, light or solvent", "equation": "(*O)₃Si(OH) + HF(g) + HF(g) → (*O)₂SiF(OH) + *OH + HF(g)", "notation": "A star marks an atom that is bound to the rest of the solid, a dot a dangling bond, and (g) one molecule or atom in the gas.", "surface": "amorphous SiO₂ with 4.1 OH per nm². The values are those of this slab's site 3 alone, and a glass's other sites can differ widely, even with the same formula.", "molecules": ["HF, hydrogen fluoride"], "series": [{"series": "A molecule breaks one of a surface atom's bonds (the etchant: HF; the surface: amorphous SiO₂ with 4.1 OH per nm²; the site: 3; the bond: to *O (a back bond); the atom's end groups: (OH); the atom's bonds to the solid: 3)", "what_changes": "the proton's relay", "here": "HF"}, {"series": "A molecule breaks one of a surface atom's bonds (the etchant: HF; the proton's relay: HF; the surface: amorphous SiO₂ with 4.1 OH per nm²; the site: 3; the bond: to *O (a back bond); the atom's bonds to the solid: 3)", "what_changes": "the atom's end groups", "here": "(OH)"}, {"series": "A molecule breaks one of a surface atom's bonds (the etchant: HF; the proton's relay: HF; the atom's end groups: (OH); the atom's bonds to the solid: 3; the kind of bond: one to the solid)", "what_changes": "the surface and its site, and where an atom has unlike bonds the one that breaks", "here": "amorphous SiO₂ with 4.1 OH per nm²; site 3; (*O)₃Si(OH); bond to *O (a back bond)"}], "method": {"slab": "The slab was cut from a glass that the learned potential PET-MAD-S 1.6 quenched from the melt, and that r²SCAN+rVV10 relaxed to zero stress. Its lower part is held, and the cut bonds there are capped with H or OH. That potential chose which silanols to condense, and annealed the top, and r²SCAN+rVV10 then chose among several forms. For this record DFT relaxed all but the 34 held atoms of the slab's 101 (Si₂₉H₁₂O₆₀), in a periodic cell of 12.05 by 12.04 Å at 91° (1.45 nm²) that is 25 Å high.", "dft": "Plane-wave PAW DFT, with a cutoff of 570 eV (around which the plane waves fade out), the Γ point alone, Gaussian smearing of 0.01 eV and a dipole correction. Each gas is one molecule in a box, at the same cutoff. Structures were converged on r²SCAN+rVV10's own forces, to 0.03 eV/Å unless a doubt says otherwise, by our optimiser, in which a learned potential only chooses the next point. Each energy is then a single point with a search for lower electronic states, magnetic ones included. The values in HSE06-D3(BJ), rev-vdW-DF2, RPBE and ωB97M-V are such single points on r²SCAN+rVV10's structures, and not those methods' own minima or saddles. RPBE has no dispersion term, so can put a state that dispersion binds, as it does a large adsorbed molecule, far too high.", "search": "Paths were searched with the potential PET-MAD (PET-MAD-S 1.6, learned from r²SCAN without spin), with D3(BJ) added. From 3 choices of reacting atoms it relaxed 179 poses with the bonds half made, tried to climb from 26 of them to saddles, and drove the bonds from 16 other starts, and found 38 paths, repeats included. 6 of the lowest paths were then tried in DFT. The record gives one that runs downhill from the gas if there is one, and otherwise the lowest, preferring those without side reactions. Each saddle has a negative curvature in DFT, and was followed down on both sides. A lower path, or another reaction altogether, may exist. Any barrier between the gas and the path's start wasn't searched for in DFT. Beside those counts, a second search from 40 new starts, with another learned potential, offered DFT one further path. The lowest product was also sought by a second search, from new starts. Adsorbed forms were then sought again, by 236 relaxations on PET-MAD, this time also keeping those in which a proton passes to a base. DFT relaxed none of the new forms. DFT also relaxed 2 adsorbed forms that an earlier search had met on this surface, for this step or another. That gave the adsorbed complex, in which one gas lies 5.5 Å from the nearest of the surface's reacting atoms.", "clusters": "A value “on a cluster” is the slab's in ωB97M-V, plus the named method's less ωB97M-V's on H8F2O4Si2, which is cut from each structure around the reacting atoms, with H on its 5 cut bonds. A gas is its own cluster. Those runs are the DFT code's, all-electron and scalar-relativistic, with the functionals in x2c-TZVPPall with added diffuse functions, and with no counterpoise correction. CCSD(T) is on restricted Hartree–Fock orbitals, with a frozen core and frozen natural orbitals, in x2c-TZVPPall, and MP2 adds the step to x2c-QZVPPall with diffuse functions, without extrapolating. Whatever the cluster leaves out, such as most of a molecule's binding by dispersion, stays the hybrid's. As a test of the cut, the change from r²SCAN+rVV10 to ωB97M-V in the barrier differs by 0.15 eV between cluster and slab, or 11% of that value. The lowest product has a cluster of its own, around its reacting atoms and any other changed bonds, which is cut from the surface before the step too. No test of that cut is given.", "zero_point_terms": "They are harmonic, from the vibrations of 11 atoms at and around the reacting bonds, with all the others held.", "warnings": "The optimiser's points go through the program's interface for dynamics, which can warn of a trajectory's energy whenever the search jumps to an unrelated structure. A real change of electronic state at a given structure shows against its single point, and is then listed as a doubt."}, "known_errors": ["Where 17 saddles from the same search were set against experiments, mostly for small molecules on silicon and metals, r²SCAN+rVV10's energy from the gas was off by 0.38 eV on average (70% of their mean size), and too low in 16. Against seven measured activation energies of eliminations from silanes, halodisilanes and germanes in the gas, r²SCAN+rVV10 with zero-point terms was off by 0.18 eV on average (8%), and missed our mark on the changes between like reactions (0.28 eV off, or about 100% of their mean size). On those molecules ωB97M-V (7%) and CCSD(T) (5%) met our marks. The highest step of one atom's removal didn't predict the measured activation energies of eight whole etches of Si and SiO₂, and missed our mark. Three of those, all by halogens or their atoms, had a stage for which no path to a stable product was found, and the other five were off by 0.8 eV on average (about 80%).", "In a random 44 steps with a whole barrier, a harder search from another seed moved that by a mean 0.04 eV (3%), and lowered no highest saddle by over 0.05 eV, but in two it found only a barrier 0.3 or 0.5 eV (5 or 48%) higher. Of eight with a partial or stray path, it lowered one by 1.05 eV (75% of those barriers' mean). Of 11 with no barrier, it gave a saddle in one. ", "Energies are electronic ones, extrapolated to no smearing, with no zero-point, thermal or entropy terms and no spin–orbit coupling. They hold for this slab and coverage, and the slab's size wasn't varied for this case.", "A lower adsorbed form may still lie nearby. "], "doubts": ["This is one patch of 1.5 nm² of one glass, whose sites differ from each other and from other patches'. It has strained small rings, and hollows about 5 Å deep.", "Some of these results are doubtful; see the notes after them."], "reacting_bonds": {"mechanism_searched": "The reacting Si atom gains F, and the O atom from which it parts gains H. The proton goes by way of a second HF, which takes it and gives up one of its own.", "site_and_mechanism": "by a relay", "bonds_to_form": ["Si79–F102", "F104–H103", "O80–H105"], "bonds_to_break": ["F102–H103", "F104–H105", "Si79–O80"]}, "outcome": "One saddle was found on the path.", "values": [{"quantity": "barrier", "definition": "The energy of the saddle less that of the adsorbed complex. The path itself starts 0.56 eV above the latter, and no barrier between those two was calculated.", "eV": {"r²SCAN+rVV10": 1.4, "CCSD(T) on a cluster": 1.59, "HSE06-D3(BJ)": 1.52, "rev-vdW-DF2": 1.41, "RPBE": 1.46, "ωB97M-V": 1.44}, "agreement": "The slab's 4 methods with dispersion span 0.12 eV, or 9% of r²SCAN+rVV10's value.", "zero_point_term_to_add_eV": {"r²SCAN+rVV10": -0.06}}, {"quantity": "saddle's energy from the gas", "definition": "The energy of the saddle less that of the reactants apart. It's negative where the saddle lies below the gas's level.", "eV": {"r²SCAN+rVV10": -0.06, "CCSD(T) on a cluster": 0.34, "HSE06-D3(BJ)": 0.16, "rev-vdW-DF2": 0.04, "RPBE": 0.64, "ωB97M-V": 0.17}, "agreement": "The slab's 4 methods with dispersion disagree on the sign, and span 0.23 eV. RPBE, without dispersion, has the opposite sign to r²SCAN+rVV10. CCSD(T) on a cluster has the opposite sign to r²SCAN+rVV10.", "zero_point_term_to_add_eV": {"r²SCAN+rVV10": 0.12}}, {"quantity": "reverse barrier", "definition": "The energy of the saddle less that of the path's end.", "eV": {"r²SCAN+rVV10": 1.28, "CCSD(T) on a cluster": 1.53, "HSE06-D3(BJ)": 1.34, "rev-vdW-DF2": 1.16, "RPBE": 1.22, "ωB97M-V": 1.4}, "agreement": "The slab's 4 methods with dispersion span 0.24 eV, or 19% of r²SCAN+rVV10's value.", "zero_point_term_to_add_eV": {"r²SCAN+rVV10": -0.04}}, {"quantity": "adsorption energy", "definition": "The energy of the adsorbed complex less that of the reactants apart. It's negative where the gas binds, before it reacts. Only places near the reacting sites were searched.", "eV": {"r²SCAN+rVV10": -1.47, "CCSD(T) on a cluster": -1.25, "HSE06-D3(BJ)": -1.36, "rev-vdW-DF2": -1.37, "RPBE": -0.82, "ωB97M-V": -1.27}, "agreement": "The slab's 4 methods with dispersion agree on the sign, and span 0.20 eV, or 14% of r²SCAN+rVV10's value. RPBE, without dispersion, has the same sign as r²SCAN+rVV10.", "zero_point_term_to_add_eV": {"r²SCAN+rVV10": 0.18}}, {"quantity": "reaction energy", "definition": "The energy of the products apart less that of the reactants apart. It's negative where the step releases energy. The surface after was relaxed from this path's end, and may not be in its lowest form.", "eV": {"r²SCAN+rVV10": -1.09, "CCSD(T) on a cluster": -0.97, "HSE06-D3(BJ)": -0.95, "rev-vdW-DF2": -0.92, "RPBE": -0.51, "ωB97M-V": -0.99}, "agreement": "The slab's 4 methods with dispersion agree on the sign, and span 0.17 eV, or 16% of r²SCAN+rVV10's value. RPBE, without dispersion, has the same sign as r²SCAN+rVV10.", "zero_point_term_to_add_eV": {"r²SCAN+rVV10": 0.11}}, {"quantity": "reaction energy to the lowest product found", "definition": "The same equation's energy, to the lowest product of a separate search over sites and conformers, which a learned potential proposed and DFT relaxed. No path to that product was calculated. This case's series take this value. Its route or site: by a relay. In it O68 is bonded to H105 and Si62; Si79 is bonded to F102, O100, O70 and O80; F102 is bonded to Si79; H105 is bonded to O68.", "eV": {"r²SCAN+rVV10": -1.68, "CCSD(T) on a cluster": -1.61, "HSE06-D3(BJ)": -1.56, "rev-vdW-DF2": -1.55, "RPBE": -1.27, "ωB97M-V": -1.64}, "agreement": "The slab's 4 methods with dispersion agree on the sign, and span 0.13 eV, or 8% of r²SCAN+rVV10's value. RPBE, without dispersion, has the same sign as r²SCAN+rVV10."}, {"quantity": "reaction energy before anything leaves", "definition": "The energy of the path's end less that of the reactants apart.", "eV": {"r²SCAN+rVV10": -1.35, "CCSD(T) on a cluster": -1.19, "HSE06-D3(BJ)": -1.17, "rev-vdW-DF2": -1.13, "RPBE": -0.58, "ωB97M-V": -1.22}, "agreement": "The slab's 4 methods with dispersion agree on the sign, and span 0.22 eV, or 16% of r²SCAN+rVV10's value. RPBE, without dispersion, has the same sign as r²SCAN+rVV10.", "zero_point_term_to_add_eV": {"r²SCAN+rVV10": 0.16}}, {"quantity": "desorption energy of what leaves", "definition": "The energy of the products apart less that of the path's end. It includes the surface's relaxation afterwards, and no barrier to it was searched for. In r²SCAN+rVV10 its surface after the step lies 0.59 eV above the lowest product found, so a better way to the gas may need up to that much less.", "eV": {"r²SCAN+rVV10": 0.26, "CCSD(T) on a cluster": 0.22, "HSE06-D3(BJ)": 0.22, "rev-vdW-DF2": 0.2, "RPBE": 0.07, "ωB97M-V": 0.23}, "agreement": "The slab's 4 methods with dispersion agree on the sign, and span 0.06 eV, or 23% of r²SCAN+rVV10's value. RPBE, without dispersion, has the same sign as r²SCAN+rVV10.", "zero_point_term_to_add_eV": {"r²SCAN+rVV10": -0.06}}], "rate_constants": {"about": "log₁₀ of rates in s⁻¹ over one saddle at one site, by harmonic transition-state theory. Each takes its method's energies, and r²SCAN+rVV10's quantum vibrations of the atoms that the zero-point terms cover, with those under 50 cm⁻¹ raised to that. The spread is that of the methods with dispersion. It isn't the whole error, since tunnelling, other paths, anharmonic motion and the other atoms' entropy are left out. None is given where a barrier is too low for the theory, or from a molecule that the method binds by under 3kT. They haven't been checked against measurements, and aren't rates of growth or etching.", "tables": [{"of": "From the adsorbed complex over the saddle. The molecule can desorb instead, so this doesn't rank gases by how readily they react.", "rates": [{"celsius": 25, "log10_per_second": {"r²SCAN+rVV10": -10.3, "CCSD(T) on a cluster": -13.4, "HSE06-D3(BJ)": -12.3, "rev-vdW-DF2": -10.3, "RPBE": -11.2, "ωB97M-V": -11.0}, "spread_in_decades": 3.1}, {"celsius": 250, "log10_per_second": {"r²SCAN+rVV10": -0.5, "CCSD(T) on a cluster": -2.3, "HSE06-D3(BJ)": -1.7, "rev-vdW-DF2": -0.5, "RPBE": -1.0, "ωB97M-V": -0.9}, "spread_in_decades": 1.8}, {"celsius": 600, "log10_per_second": {"r²SCAN+rVV10": 4.7, "CCSD(T) on a cluster": 3.6, "HSE06-D3(BJ)": 4.0, "rev-vdW-DF2": 4.6, "RPBE": 4.3, "ωB97M-V": 4.4}, "spread_in_decades": 1.1}]}, {"of": "Backwards from the path's end over the saddle. The molecule can desorb instead, so this doesn't rank gases by how readily they react.", "rates": [{"celsius": 25, "log10_per_second": {"r²SCAN+rVV10": -9.3, "CCSD(T) on a cluster": -13.4, "HSE06-D3(BJ)": -10.1, "rev-vdW-DF2": -7.2, "RPBE": null, "ωB97M-V": -11.2}, "spread_in_decades": 6.2}, {"celsius": 250, "log10_per_second": {"r²SCAN+rVV10": -0.6, "CCSD(T) on a cluster": -2.9, "HSE06-D3(BJ)": -1.1, "rev-vdW-DF2": 0.6, "RPBE": null, "ωB97M-V": -1.7}, "spread_in_decades": 3.5}]}]}, "notes": ["Where two minima follow each other on the path, the saddle between them wasn't located. They can differ in conformation or in bonding.", "Si79–O80 parted between intermediate 1 and the path's end, along a rough scan that rose by 0.05 eV at most and stayed below the highest saddle."], "states": {"about": "All of these are r²SCAN+rVV10's, unless a key names another method. An atom's number is its place in the cell, and a bonded neighbour is any atom within about 1.3 times the sum of the covalent radii, which at a saddle can be a mere contact. Energies count from the surface before the step, with any arriving gas far away. An imaginary wavenumber is from DFT's curvature along a direction that the optimiser's model gave, so its size is a lower limit. Stiff vibrations are the harmonic ones above 1300 cm⁻¹, of the atoms around the reacting bonds alone. A slab's gap and edges are those of the whole thin slab at its k-points, surface states and underside included, so they aren't the material's own. Where a molecule has no bound empty level, its LUMO is a state of its box. The dipole is the whole cell's, and is positive where its positive end is on top.", "in_order": [{"state": "the surface before the step", "is": "a minimum", "lengths_Å": {"Si79–O80": 1.64}, "stiff_vibrations_per_cm": [3867], "bonded_neighbours_Å": {"Si79": "O70 1.60, O100 1.63, O80 1.64, O68 1.64", "O80": "Si75 1.63, Si79 1.64"}, "bader_charges_e": {"Si79": 3.34, "O80": -1.67}, "gap_eV": {"r²SCAN+rVV10": 6.22, "HSE06-D3(BJ)": 7.34}, "band_edges_from_the_vacuum_eV": {"r²SCAN+rVV10": {"highest_filled": -8.15, "lowest_empty": -1.93}, "HSE06-D3(BJ)": {"highest_filled": -9.09, "lowest_empty": -1.75}}, "dipole_e_Å": -0.49, "angles_deg": {"Si79–O80–Si75": 117}}, {"state": "the first arriving gas", "is": "a molecule of HF", "lengths_Å": {"F102–H103": 0.92}, "stiff_vibrations_per_cm": [4095], "bonded_neighbours_Å": {"F102": "H103 0.92", "H103": "F102 0.92"}, "bader_charges_e": {"F102": -0.72, "H103": 0.72}, "homo_lumo_gap_eV": {"r²SCAN+rVV10": 9.73, "HSE06-D3(BJ)": 10.74}}, {"state": "the second arriving gas", "is": "a molecule of HF", "lengths_Å": {"F104–H105": 0.92}, "stiff_vibrations_per_cm": [4095], "bonded_neighbours_Å": {"F104": "H105 0.92", "H105": "F104 0.92"}, "bader_charges_e": {"F104": -0.72, "H105": 0.72}, "homo_lumo_gap_eV": {"r²SCAN+rVV10": 9.73, "HSE06-D3(BJ)": 10.74}}, {"state": "the adsorbed complex", "is": "a minimum off the path, the lowest that was found with the gas whole, which may lie at another site", "energy_eV": -1.47, "lengths_Å": {"F104–H103": 3.32, "F102–H103": 0.97, "F104–H105": 0.97, "H105–O98": 1.56, "H103–O92": 1.58}, "stiff_vibrations_per_cm": [3076, 3133, 3503], "bonded_neighbours_Å": {"O92": "H93 0.98, Si71 1.63", "O98": "H99 1.00, Si74 1.62", "F102": "H103 0.97", "H103": "F102 0.97", "F104": "H105 0.97", "H105": "F104 0.97"}, "bader_charges_e": {"O92": -1.47, "O98": -1.49, "F102": -0.77, "H103": 0.74, "F104": -0.77, "H105": 0.74, "sum over the atoms from the gas": -0.07}, "gap_eV": {"r²SCAN+rVV10": 6.35, "HSE06-D3(BJ)": 7.51}, "dipole_e_Å": -0.84}, {"state": "the path's start", "is": "a minimum", "energy_eV": -0.91, "lengths_Å": {"Si79–F102": 3.38, "F104–H103": 1.55, "O80–H105": 1.55, "F102–H103": 0.96, "F104–H105": 0.97, "Si79–O80": 1.69}}, {"state": "the saddle", "is": "a saddle", "energy_eV": -0.06, "lengths_Å": {"Si79–F102": 2.05, "F104–H103": 1.07, "O80–H105": 1.07, "F102–H103": 1.24, "F104–H105": 1.34, "Si79–O80": 1.78}, "angles_deg": {"H103–F102–Si79": 109, "O80–Si79–F102": 81, "F102–H103–F104": 159, "H105–F104–H103": 84, "F104–H105–O80": 164, "Si79–O80–H105": 113}, "imaginary_wavenumber_per_cm": 259, "stiff_vibrations_per_cm": [1480, 1800, 2368, 3863], "bonded_neighbours_Å": {"Si79": "O70 1.61, O100 1.62, O68 1.67, O80 1.78, F102 2.05", "O80": "H105 1.07, Si75 1.69, Si79 1.78", "F102": "H103 1.24, Si79 2.05", "H103": "F104 1.07, F102 1.24", "F104": "H103 1.07", "H105": "O80 1.07"}, "bader_charges_e": {"Si79": 3.33, "O80": -1.58, "F102": -0.82, "H103": 0.73, "F104": -0.75, "H105": 0.69}, "gap_eV": {"r²SCAN+rVV10": 6.27, "HSE06-D3(BJ)": 7.4}, "dipole_e_Å": -0.45}, {"state": "intermediate 1", "is": "a minimum", "energy_eV": -0.13, "lengths_Å": {"Si79–F102": 1.79, "F104–H103": 0.97, "O80–H105": 1.0, "F102–H103": 1.49, "F104–H105": 1.56, "Si79–O80": 1.85}}, {"state": "the path's end", "is": "a minimum", "energy_eV": -1.35, "lengths_Å": {"Si79–F102": 1.61, "F104–H103": 0.93, "O80–H105": 0.97, "F102–H103": 1.71, "F104–H105": 1.83, "Si79–O80": 3.5}, "stiff_vibrations_per_cm": [3686, 3806, 3845], "bonded_neighbours_Å": {"Si79": "F102 1.61, O70 1.61, O100 1.61, O68 1.61", "O80": "H105 0.97, Si75 1.60", "F102": "Si79 1.61", "H103": "F104 0.93", "F104": "H103 0.93", "H105": "O80 0.97"}, "bader_charges_e": {"Si79": 3.36, "O80": -1.47, "F102": -0.88, "H103": 0.75, "F104": -0.75, "H105": 0.65}, "gap_eV": {"r²SCAN+rVV10": 6.38, "HSE06-D3(BJ)": 7.47}, "dipole_e_Å": -0.42}, {"state": "the surface after the step", "is": "a minimum", "lengths_Å": {"Si79–F102": 1.6, "O80–H105": 0.96, "Si79–O80": 3.54}, "stiff_vibrations_per_cm": [3665, 3835], "bonded_neighbours_Å": {"Si79": "F102 1.60, O100 1.60, O70 1.61, O68 1.63", "O80": "H105 0.96, Si75 1.61", "F102": "Si79 1.60", "H105": "O80 0.96"}, "bader_charges_e": {"Si79": 3.35, "O80": -1.46, "F102": -0.87, "H105": 0.64}, "gap_eV": {"r²SCAN+rVV10": 6.25, "HSE06-D3(BJ)": 7.38}, "band_edges_from_the_vacuum_eV": {"r²SCAN+rVV10": {"highest_filled": -8.13, "lowest_empty": -1.89}, "HSE06-D3(BJ)": {"highest_filled": -9.08, "lowest_empty": -1.7}}, "dipole_e_Å": -0.52}, {"state": "the leaving gas", "is": "a molecule of HF", "lengths_Å": {"F104–H103": 0.92}, "stiff_vibrations_per_cm": [4092], "bonded_neighbours_Å": {"H103": "F104 0.92", "F104": "H103 0.92"}, "bader_charges_e": {"H103": 0.72, "F104": -0.72}, "homo_lumo_gap_eV": {"r²SCAN+rVV10": 9.74, "HSE06-D3(BJ)": 10.74}}]}, "structures": {"about": "Positions in Å of the reacting groups and the atoms that hold them, with the vacuum along +z. The minima and saddles are r²SCAN+rVV10's. The slab is periodic in its plane, so two bonded atoms may be printed a cell apart.", "the path's start": "O68 11.70 6.18 13.28; O70 9.72 7.16 14.79; Si75 13.22 8.45 14.35; Si79 11.20 6.53 14.79; O80 12.17 7.76 15.41; O100 11.37 5.20 15.68; F102 9.81 6.18 17.85; H103 10.22 7.04 17.83; F104 11.06 8.33 17.59; H105 11.55 8.21 16.76", "the saddle": "O68 11.74 6.30 13.33; O70 9.77 7.10 14.66; Si75 13.27 8.44 14.31; Si79 11.20 6.39 14.92; O80 12.28 7.70 15.46; O100 11.59 4.87 15.31; F102 10.62 6.46 16.89; H103 10.82 7.60 17.33; F104 11.22 8.59 17.40; H105 11.91 8.23 16.31", "the path's end": "O68 11.55 5.94 13.17; O70 9.70 6.62 14.99; Si75 13.14 8.48 14.60; Si79 10.79 5.53 14.54; O80 12.38 8.29 15.99; O100 10.09 4.08 14.41; F102 11.87 5.39 15.71; H103 12.83 5.81 17.07; F104 13.32 6.33 17.67; H105 12.81 7.80 16.71"}, "notes_on_the_results": {"doubts": ["The path's start lies 0.56 eV above the adsorbed complex. No path up to it was converged, so a higher saddle may lie there."]}, "run_times": ["search for the lowest product with the learned potential PET-MAD and D3(BJ), 2 runs (103 to 105 atoms): 483 to 852 s each on 16 vCPUs (AMD EPYC, Intel Xeon).", "search for the step's paths with the learned potential PET-MAD and D3(BJ) (105 atoms): 3,548 s on 16 vCPUs (AMD EPYC).", "starts for a second search with the learned potential PET-MAD and D3(BJ) (105 atoms): 327 s on 8 vCPUs (Intel Xeon).", "searches for saddles and their ends with a learned potential, and not DFT (105 atoms): 100 s on one shared H100.", "single points on a second search's paths with the learned potential PET-MAD and D3(BJ) (105 atoms): 109 s on 4 vCPUs (AMD EPYC).", "r²SCAN+rVV10 relaxation, with the learned potential PET-MAD choosing the steps, 16 runs (101 to 105 atoms): 31 to 238 s each on 16 vCPUs (AMD EPYC, AMD EPYC 9755, AMD EPYC 9R45, Intel Xeon, Intel Xeon 6975P-C).", "r²SCAN+rVV10 single point, with a search for lower electronic states, 20 runs (101 to 105 atoms): 50 to 147 s each on 16 vCPUs (AMD EPYC, AMD EPYC 9755, AMD EPYC 9R45, Intel Xeon).", "r²SCAN+rVV10 relaxation of a molecule in the DFT code, with the learned potential PET-MAD choosing the steps, 2 runs (2 atoms): 11 to 51 s each on 8 vCPUs (AMD EPYC, Intel Xeon).", "r²SCAN+rVV10 single point of a molecule in the DFT code, with a search for lower electronic states, 2 runs (2 atoms): 17 to 40 s each on 8 vCPUs (AMD EPYC, Intel Xeon).", "r²SCAN+rVV10 search for saddles and their ends in the DFT code, with the learned potential PET-MAD choosing the steps (105 atoms): 1,419 s on 16 vCPUs (Intel Xeon).", "first guesses at the step's saddles with the learned potential PET-MAD and D3(BJ) (103 atoms): 535 s on 16 vCPUs (AMD EPYC).", "relaxations with a learned potential, and not DFT (103 atoms): 41 s on one shared H100.", "checks of the proposed structures with the learned potential PET-MAD and D3(BJ) (103 atoms): 33 s on 8 vCPUs (Intel Xeon).", "rev-vdW-DF2 single point, with a search for lower electronic states, 2 runs (101 to 103 atoms): 38 to 106 s each on 16 vCPUs (AMD EPYC, Intel Xeon).", "RPBE single point, with a search for lower electronic states, 2 runs (101 to 103 atoms): 26 to 33 s each on 16 vCPUs (AMD EPYC).", "HSE06-D3(BJ) single point, with a search for lower electronic states, 2 runs (101 to 103 atoms): 164 to 326 s each on 16 vCPUs (AMD EPYC).", "ωB97M-V single point, with a search for lower electronic states, 2 runs (101 to 103 atoms): 403 to 512 s each on 16 vCPUs (AMD EPYC).", "rev-vdW-DF2 single point of a molecule in the DFT code, with a search for lower electronic states, 2 runs (2 atoms): 9 to 38 s each on 8 vCPUs (AMD EPYC, Intel Xeon).", "RPBE single point of a molecule in the DFT code, with a search for lower electronic states, 2 runs (2 atoms): 6 to 21 s each on 8 vCPUs (AMD EPYC, Intel Xeon).", "HSE06-D3(BJ) single point of a molecule in the DFT code, with a search for lower electronic states, 2 runs (2 atoms): 12 to 43 s each on 8 vCPUs (AMD EPYC, Intel Xeon).", "ωB97M-V single point of a molecule in the DFT code, with a search for lower electronic states, 2 runs (2 atoms): 30 to 41 s each on 8 vCPUs (AMD EPYC, Intel Xeon).", "rev-vdW-DF2 single points on 4 structures in the DFT code, with a search for lower electronic states (105 atoms): 224 s on 16 vCPUs (AMD EPYC 9755).", "RPBE single points on 4 structures in the DFT code, with a search for lower electronic states (105 atoms): 125 s on 16 vCPUs (AMD EPYC 9755).", "HSE06-D3(BJ) single points on 4 structures in the DFT code, with a search for lower electronic states (105 atoms): 50 s on one H100.", "ωB97M-V single points on 4 structures in the DFT code, with a search for lower electronic states (105 atoms): 89 s on one H100.", "r²SCAN+rVV10 force constants by finite differences in the DFT code, 5 runs (101 to 105 atoms): 310 to 1,026 s each on 16 vCPUs (AMD EPYC, AMD EPYC 9755).", "r²SCAN+rVV10 force constants by finite differences in the DFT code, 2 runs (2 atoms): 25 to 35 s each on 8 vCPUs (AMD EPYC, Intel Xeon).", "search for adsorbed complexes with the learned potential PET-MAD and D3(BJ), 2 runs (105 atoms): 777 to 918 s each on 16 vCPUs (AMD EPYC, Intel Xeon).", "single points of a molecule or a capped cluster in HSE06-D3(BJ), ωB97M-V, r²SCAN+rVV10, in a triple-zeta basis, in the DFT code, 9 runs (2 to 16 atoms): 3 to 34 s each on 8 vCPUs (AMD EPYC, AMD EPYC 9755, Intel Xeon).", "CCSD(T) of a molecule or a capped cluster in a triple-zeta basis, with MP2 in a quadruple-zeta one, in the DFT code, 7 runs (12 to 16 atoms): 28 to 94 s each on 16 vCPUs (AMD EPYC, Intel Xeon, Intel Xeon 6975P-C).", "CCSD(T) of a molecule or a capped cluster in a triple-zeta basis, with MP2 in a quadruple-zeta one, in the DFT code, 2 runs (2 atoms): 4 to 9 s each on 8 vCPUs (AMD EPYC, Intel Xeon)."]}